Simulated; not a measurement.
{"formula": "CoNi2Ir", "space_group": "I-4m2", "property": "magnetic ground state among collinear orders", "method": {"name": "r²SCAN", "program": "dft", "known_error": "On metals of V to Ni other than oxides and halides in our tests, it told rightly whether a magnet has a net moment or is an antiferromagnet in 82 of 96, made strong magnets' net moments 14% too large on average, and gave moments to 13 of 22 that have no magnetic order. Its competing phases and elements may have used any of our builds. Put on one zero, their energies agreed within 0.13 meV per atom in nine of ten, but about one magnetic run in fifty ended in another state."}, "notes": ["The moments are spins alone, and a site's is that within a sphere whose radius is about 0.4 of its atom's shortest bond.", "A label such as Ni1 counts that element's sites, in the structure's order.", "The values with spin–orbit coupling rest on a further run, with no atom moved and the spins started along c. All the others leave it out.", "Moments that are too large can reverse the polarisation's sign, as they do in iron.", "r²SCAN puts the magnetic metals Cr, Fe and Co too low in energy beside many of their compounds, so one that has been made can seem unstable, most of all where that element is among its competing phases.", "In our tests r²SCAN made most magnetic metals' net moments too large, a few by over half. A weak moment can be several times too large, and even a large one may not be real.", "The magnetic orders were compared without spin–orbit coupling, which is strong on Ir, and can change which is lowest."], "caution": "Some of these results are doubtful; see the notes after them.", "values": {"magnetic_order": "ferromagnetic", "kind_of_order_is_decided_in_this_method": true, "net_moment_μB_per_formula_unit": 4.49, "magnetisation_T": 1.11, "site_moments_μB": {"Co": 2.14, "Ni1": 0.83, "Ni2": 0.88, "Ir": 0.87}, "spin_polarisation_at_fermi_level_percent": -47, "with_spin_orbit": {"sizes_of_spin_moments_μB": {"Co": 2.11, "Ni": 0.82, "Ir": 0.8}, "net_spin_moment_μB_per_formula_unit": 4.33}, "without_it_on_the_same_k_points": {"sizes_of_spin_moments_μB": {"Co": 2.14, "Ni": 0.85, "Ir": 0.86}, "net_spin_moment_μB_per_formula_unit": 4.46}, "list_of_orders": [{"order": "parallel spins", "energy_meV_per_magnetic_atom": 0}, {"order": "spins opposed in 1/4 of the Co–Ni2 pairs at 2.54 Å, half of the Co–Ni1 pairs at 2.59 Å and half at 3.50 Å (0.3 μB on Ni and 0.2 μB on Ir)", "energy_meV_per_magnetic_atom": 89}, {"order": "spins opposed in none of the Co–Ni1 pairs at 2.59 Å and all at 3.50 Å (0.3 μB on only half of the Ni and no moment on Ir)", "energy_meV_per_magnetic_atom": 103}]}, "structure": {"cell": {"a": 3.671, "c": 6.991}, "sites": [["Co", "2a", 0, 0, 0], ["Ni", "2b", 0, 0, 0.5], ["Ni", "2c", 0, 0.5, 0.25], ["Ir", "2d", 0, 0.5, 0.75]], "relaxed_in": "r²SCAN", "starting_structure": "a calculated one from the Alexandria database"}, "ground_state": {"method": "r²SCAN", "program": "dft", "energy_above_hull_meV_per_atom": 14}, "notes_on_the_results": {"notes": ["By their coarse meshes of k-points, the list's energies can be several meV off.", "The polarisation is averaged over about 0.1 eV, and is negative since it favours the minority spin.", "This is the lowest state found from 25 collinear starts. The list's distances and energies, per Co or Ni atom, are from rougher runs with fewer k-points, on the structure relaxed from parallel spins. With the two compared states relaxed and with the full k-points, the best other state lies 84 meV per Co or Ni atom higher. The list leaves out further states, from +105 up."]}}